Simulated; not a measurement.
{"formula": "C16H16N2", "space_group": "Cc", "property": "refractive index and optical absorption", "method": {"name": "r²SCAN+rVV10 by independent particles, moved to HSE06's gap, without excitons, local fields, phonons or spin–orbit coupling", "program": "dft", "known_error": "In our tests on three crystals of molecules or rare-gas atoms the refractive index was 6 to 9% too high, partly because their relaxed cells are denser than the measured ones."}, "notes": ["Local fields, which are strong in a molecule or a molecular ion, would lower the index most along its bonds, and can halve the birefringence.", "The onsets rest on HSE06's gap, which is too narrow in such crystals, and leave out excitons, which lower a real edge and so take back much of that error, or reverse it. In our two tests, that gap lay 0.3 and 0.4 eV above the measured edge of absorption.", "Coordinates of k are in the reciprocal axes of the conventional cell.", "The remaining notes are on the crystal's structure and ground state.", "In a crystal of molecules, the gap in r²SCAN+rVV10 was typically 35 to 45% narrower than by G₀W₀ in our tests."], "values": {"refractive_index_at_long_wavelengths": 1.81, "electronic_permittivity": 3.27, "refractive_index_at_589_nm": 1.87, "refractive_index_at_589_nm_by_polarisation": {"along b": 1.75, "at 14° from c": 1.85, "at 55° from a": 2.0}, "birefringence_at_long_wavelengths": 0.195, "birefringence_at_589_nm": 0.245, "abbe_number": 17, "onset_of_direct_absorption_at_1_per_μm_eV": 3.85, "onset_above_band_gap_eV": 0.04, "onset_of_direct_absorption_at_10_per_μm_eV": 3.89, "direct_absorption_at_589_nm_per_μm": 0, "efficiency_of_an_ideal_solar_cell_0.5_μm_thick_by_direct_absorption_percent": 0.2}, "structure": {"cell": {"a": 17.623, "b": 7.568, "c": 12.049, "beta": 131.52}, "sites": [["C", "4a", 0, -0.0079, 0], ["C", "4a", 0.0026, 0.2276, 0.138], ["C", "4a", 0.0542, 0.1159, 0.6249], ["C", "4a", 0.0578, 0.1199, 0.2629], ["C", "4a", 0.0838, 0.0511, 0.7566], ["C", "4a", 0.1133, 0.4755, 0.892], ["C", "4a", 0.1492, 0.4121, 0.029], ["C", "4a", 0.1805, 0.4813, 0.8667], ["C", "4a", 0.2483, 0.3546, 0.1357], ["C", "4a", 0.2795, 0.4224, 0.9748], ["C", "4a", 0.2801, 0.1326, 0.6942], ["C", "4a", 0.3148, 0.3588, 0.1103], ["C", "4a", 0.3537, 0.0948, 0.5637], ["C", "4a", 0.3641, 0.0951, 0.698], ["C", "4a", 0.4656, 0.0904, 0.6355], ["C", "4a", 0.4753, 0.3368, 0.5074], ["H", "4a", 0.0744, 0.249, 0.6195], ["H", "4a", 0.0808, 0.17, 0.3657], ["H", "4a", 0.0971, 0.4044, 0.0475], ["H", "4a", 0.1267, 0.1342, 0.8546], ["H", "4a", 0.1552, 0.469, 0.2627], ["H", "4a", 0.2179, 0.0387, 0.6214], ["H", "4a", 0.2492, 0.2649, 0.6497], ["H", "4a", 0.2732, 0.3048, 0.2398], ["H", "4a", 0.3053, 0.1235, 0.8046], ["H", "4a", 0.3302, 0.4275, 0.9531], ["H", "4a", 0.3124, -0.0244, 0.4984], ["H", "4a", 0.3127, 0.2093, 0.4922], ["H", "4a", 0.3924, 0.3133, 0.1932], ["H", "4a", 0.4348, 0.2505, 0.4115], ["H", "4a", 0.4773, -0.0022, 0.5783], ["H", "4a", 0.4763, 0.4426, 0.8967], ["N", "4a", 0.0135, 0.4765, 0.2834], ["N", "4a", 0.4533, 0.0512, 0.8174]], "relaxed_in": "r²SCAN+rVV10", "starting_structure": "a measured one from the Crystallography Open Database"}, "ground_state": {"method": "r²SCAN+rVV10", "program": "dft", "energy_above_hull_meV_per_atom": 178, "magnetic_order": "none"}, "notes_on_the_results": {"notes": ["Every transition is moved up by 0.80 eV, which makes the least direct gap 3.85 eV, as in HSE06. The band gap in HSE06 is 3.81 eV, and without phonons nothing is absorbed between the two.", "The transition across r²SCAN+rVV10's least direct gap, at the zone-boundary point k = (1, 0, 0), is allowed: its Kane energy 2|p|²/m is 1.05 eV, as a mean over polarisations.", "Some polarisation reaches 1 per μm at 3.85 eV, and at 4.06 eV all of them do, a spread of 0.21 eV. The first polarisation lies nearly perpendicular to the bc plane and the last at 13° from c, 83° apart.", "Up to 11 eV, the mean ε₂, smoothed by 0.1 eV, has peaks of 2.7 at 4.6 eV, 6.0 at 6.0 eV and 0.72 at 7.6 eV.", "The remaining notes are on the crystal's structure and ground state.", "Its volume ends 8% smaller than in the measured structure from which it began. The calculation leaves out thermal and zero-point expansion."]}, "run_times": {"this_property": ["HSE06 single point with band energies (68 atoms, 12 k-points, bands at 5 k-points): 41 s on 16 vCPUs (AMD EPYC).", "r²SCAN+rVV10 single point with independent-particle optics (68 atoms, 36 k-points, 244 bands, k·p interpolation between the k-points): 29 s on 16 vCPUs (AMD EPYC).", "r²SCAN+rVV10 single point with independent-particle optics (68 atoms, 36 k-points, 1 k-point for the optics, 92 empty bands): 25 s on 16 vCPUs (AMD EPYC).", "Together these used 25 vCPU-minutes."]}}